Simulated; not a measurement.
{"formula": "PdPtF5", "space_group": "C2/c", "property": "magnetic ground state among collinear orders", "method": {"name": "r²SCAN", "program": "dft", "known_error": "On oxides and halides that come out as metals without a U in our tests, it told rightly whether a magnet has a net moment or is an antiferromagnet in 25 of 44, and gave moments to 32 of 38 that have no magnetic order. Its competing phases and elements may have used one too. Put on one zero, their energies agreed within 0.13 meV per atom in nine of ten, but about one magnetic run in fifty ended in another state."}, "notes": ["The moments are spins alone, and a site's is that within a sphere whose radius is about 0.4 of its atom's shortest bond.", "A label such as F1 counts that element's sites, in the structure's order.", "The values with spin–orbit coupling rest on a further run, with no atom moved and the spins started along c. All the others leave it out.", "Without a U, r²SCAN can turn an insulating oxide or halide with moments into a metal.", "r²SCAN can give a metal moments that are too large, or that the real one lacks, and can choose the wrong order."], "caution": "Some of these results are doubtful; see the notes after them.", "structure": {"cell": {"a": 7.783, "b": 11.347, "c": 5.342, "beta": 109.68}, "sites": [["Pd", "4c", 0.25, 0.25, 0], ["Pt", "4e", 0, 0.0238, 0.25], ["F", "4e", 0, 0.7034, 0.25], ["F", "8f", 0.1803, 0.1486, 0.3019], ["F", "8f", 0.2052, 0.0871, 0.8084]], "relaxed_in": "r²SCAN", "starting_structure": "a calculated one from the Alexandria database"}, "values": {"magnetic_order": "antiferromagnetic", "kind_of_order_is_decided_in_this_method": true, "net_moment_μB_per_formula_unit": 0.0, "site_moments_μB": {"Pd": [1.01, -1.01], "F1": [0.05, -0.05], "F2": [0.06, -0.06], "F3": [0.05, -0.05]}, "with_spin_orbit": {"sizes_of_spin_moments_μB": {"Pd": 1.01}}, "without_it_on_the_same_k_points": {"sizes_of_spin_moments_μB": {"Pd": 1.01}}, "list_of_orders": [{"order": "the ground state's order (spins opposed in none of the Pd–Pd pairs at 3.91 Å, none at 5.34 Å, all at 6.27 Å and all at 6.88 Å)", "energy_meV_per_magnetic_atom": -15.4}, {"order": "spins opposed in none of the Pd–Pd pairs at 3.91 Å, all at 5.34 Å, half at 6.27 Å and half at 6.88 Å", "energy_meV_per_magnetic_atom": -9.4}, {"order": "spins opposed in half of the Pd–Pd pairs at 3.91 Å, all at 5.34 Å, half at 6.27 Å and all at 6.88 Å", "energy_meV_per_magnetic_atom": -7.0}, {"order": "parallel spins", "energy_meV_per_magnetic_atom": 0}, {"order": "spins opposed in all of the Pd–Pd pairs at 3.91 Å, none at 5.34 Å, none at 6.27 Å and all at 6.88 Å", "energy_meV_per_magnetic_atom": 63}]}, "ground_state": {"method": "r²SCAN", "program": "dft", "energy_above_hull_meV_per_atom": 107}, "notes_on_the_results": {"notes": ["By their coarse meshes of k-points, the list's energies can be several meV off.", "Spins are parallel out to 5.41 Å, and opposed in all of the Pd–Pd pairs at 6.27 Å and in all at 6.88 Å. The spins form alternating (010) layers, 5.7 Å apart. The pairs that F bridges at over 140° are Pd–F–Pd at 3.91 Å (150°), all parallel.", "This is the lowest state found from 12 collinear starts. The list's distances and energies, per Pd, are from rougher runs with fewer k-points, on the structure relaxed from parallel spins. With the full k-points, and relaxed only where that promised a gain, this state lies 16.2 meV per Pd below parallel spins. Relaxing this order promised next to no gain, so its structure is the one to which the parallel start relaxed. The list leaves out further states, from +9.6 up.", "By our own fit to the orders' energies, the couplings compete. So a non-collinear order, which this search leaves out, may be lower."]}}